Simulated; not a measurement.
{"formula": "ZnGa2O4", "space_group": "Fd-3m", "property": "core-level shift in X-ray photoemission", "of": {"line": "Zn 2p", "reference": "zinc, in space group 194"}, "method": {"name": "r²SCAN without spin–orbit coupling, with a core electron taken out of one atom in a supercell of 56 atoms, and the valence electrons relaxed (ΔSCF). Our own script subtracts the reference crystal's result", "program": "VASP 6.6.1, with our DFT code and pydefect 0.10.1 for a charged supercell's images", "known_error": "In our tests on 16 lines of oxides with a gap, 11 shifts were 0.4 to 1.5 eV above the measured ones, by 1.1 on average, and the others, which were Ti's and those of the narrow-gap Bi₂O₂Se, were up to 0.8 below them."}, "notes": ["The hole leaves the supercell charged. The screening part includes a correction of +0.64 eV for its periodic images, with the electrons' permittivity of 3.8 that our DFT code gives in r²SCAN.", "Counted from the valence band's top, as the known error's measurements of such crystals are too, a shift tells as much of that top as of the atom's charge. Counted from the Fermi level, as most spectra are, the line would lie higher by up to that top's real distance from the conduction band. The top is r²SCAN's, whose error differs between kinds of state, so a small shift between two crystals with unlike tops may be the functional's.", "A positive shift is a higher binding energy than the reference's. The initial-state part is from the level's depth in the ground state, and the screening part is positive where the hole is screened less well than in the reference. Satellites, vibrations and surfaces are left out.", "The level's depth is from the crystal's own cell, and the screening part from two runs of the supercell with the same settings, with the hole and without. There the hole's atom is a species of its own, and the others may have softer PAW files.", "The reference was calculated at its measured structure.", "The remaining notes are on the crystal's structure and ground state.", "The gap in r²SCAN is typically 20 to 30% too narrow, by our tests."], "caution": "The crystal's structure or ground state is in some doubt; see the notes after the results.", "structure": {"origin_choice": 2, "cell": {"a": 8.328}, "sites": [["Zn", "8a", 0.125, 0.125, 0.125], ["Ga", "16d", 0.5, 0.5, 0.5], ["O", "32e", 0.2616, 0.2616, 0.2616]], "relaxed_in": "r²SCAN", "starting_structure": "a calculated one from the Materials Project"}, "values": {"binding_energy_from_the_valence_band_top_eV": 1019.34, "binding_energy_shift_eV": -2.46, "initial_state_part_eV": -4.65, "screening_part_eV": 2.19, "counted_from": "the valence band's top", "reference_counted_from": "the Fermi level"}, "ground_state": {"method": "r²SCAN", "program": "our DFT code", "energy_above_hull_meV_per_atom": 0, "magnetic_order": "none"}, "notes_on_the_results": {"notes": ["The remaining notes are on the crystal's structure and ground state.", "Learned potentials relaxed some other structures of this formula and put them higher, and DFT didn't calculate them, so one may still be lower."]}, "run_times": {"this_property": ["Our DFT code, r²SCAN DFPT permittivity and Born charges with their ground state (14 atoms, 4×4×4 k-mesh, 4×4×4 k-mesh for the density and further k-points of its own for the field's response): 11 s on 4 vCPUs (AMD EPYC).", "pydefect, image-charge correction: 2 s on 4 vCPUs (AMD EPYC).", "Its runs, timed or not, include those on its reference."]}}